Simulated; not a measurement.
{"material": "Ni(001) on Mo₂C(101) (ζ-Fe₂N structure)", "family": "metal films on ceramics with which they would react", "design": {"metal": "Ni(001)", "substrate": "Mo2C(101)"}, "interface": "Ni(001) on Mo₂C(101) (ζ-Fe₂N structure)", "metal_structure": "fcc", "model": "A clean film on a clean face, at 0 K. It is strained to a common cell with at least six of its atoms to a layer, and never to a smaller one or a multiple of that, even where the two lattices match, so it usually meets the face at many different sites. The work of adhesion is the work to part them, or twice the metal's surface energy if that is less. The contact angle follows from it by the Young–Dupré equation.", "method": "r²SCAN+rVV10 with PAW at 450 eV, in the DFT code. The learned potential PET-MAD searched for the face's reconstruction and the film's placing, and DFT relaxed the lowest that it found, with the ceramic's lower half held and the film's outer layers rigid. There is no dipole correction. The search left different reconstructions on the slab's top and its underside. The ceramic's surface energy is that of a slab with the lower of those two reconstructions on both sides, by r²SCAN+rVV10, with its own PAW datasets and a smooth cutoff centred on 450 eV. The metal's surface energy is for the film's own strain, by r²SCAN+rVV10, with its own PAW datasets and a smooth cutoff centred on 480 eV. The crystal was strained in the plane as the film is, and its planes' spacing was relaxed. A slab of eight such planes, with one cell in the plane and so no room to reconstruct, was relaxed, and counted from that crystal. With no strain that method gives 2.90 J/m², against 2.91 at 450 eV in the DFT code. Each material's crystal, the ceramic's surface energy and an insulator's band edges were calculated once beforehand, and aren't among this design's timed runs. The crystals and edges are from the DFT code.", "check_against_measurements": {"summary": "This method failed its check. On 45 pairs that would react, changes in the work of adhesion were 1.3 J/m² from those of liquid drops, mostly read at second hand, where 0.45 was allowed and predicting none gives 0.94. Under half of the large changes had the right sign. The drops' works were divided by 0.78, for temperature. A real drop lies on the products of its reaction, while this film lies on the unreacted crystal. The angle was not scored, and the height and any barrier are unchecked.", "properties": {}}, "warnings": ["The pair was screened for reactions by a potential with no spin, which can miss this metal's."], "caution": "Some of these results are doubtful; see the notes after them.", "work_of_adhesion_J_per_m2": null, "work_to_part_J_per_m2": null, "work_to_part_before_sides_relax_J_per_m2": null, "work_to_part_by_PET_MAD_J_per_m2": null, "given_back_as_sides_relax_J_per_m2": null, "contact_angle_degrees": null, "metal_surface_energy_J_per_m2": 2.91, "ceramic_surface_energy_mean_of_both_faces_J_per_m2": 3.02, "first_layer_above_highest_ceramic_atom_angstrom": 1.57, "first_layer_to_nearest_ceramic_atom": {"Ni–Mo": {"least_angstrom": 2.28, "mean_angstrom": 2.51, "film_atoms": 15, "film_atoms_near_the_least": 13, "near_means_within_angstrom": 0.35}, "Ni–C": {"least_angstrom": 1.89, "mean_angstrom": 2.55, "film_atoms": 15, "film_atoms_near_the_least": 7, "near_means_within_angstrom": 0.35}}, "in_the_top_angstrom_of_a_cell_of_the_bare_face": "2 C and 4 Mo, for the reconstruction under the film", "area_angstrom2": 84.8, "film_principal_strains": [-0.0143, -0.0454], "angle_as_laid_between_film_shortest_in_plane_bond_and_face_shortest_repeat_degrees": 0.0, "k_mesh": [4, 2, 1], "crystals": ["Mo₂C is indexed in Pbcn, with a = 4.718 Å, b = 6.040 Å, c = 5.197 Å, as DFT relaxed it. It started from the Materials Project's entry mp-1552, which PET-MAD relaxed first."], "structure_relaxed_by_PET_MAD": {"cell_angstrom": [[-7.02, 0.0, 0.0], [0.0, -12.08, 0.0], [0.0, 0.0, 27.224]], "elements": ["Mo", "Mo", "Mo", "Mo", "C", "C", "C", "C", "Mo", "Mo", "Mo", "Mo", "Mo", "Mo", "Mo", "Mo", "C", "C", "C", "C", "Mo", "Mo", "Mo", "Mo", "Mo", "Mo", "Mo", "Mo", "C", "C", "C", "C", "Mo", "Mo", "Mo", "Mo", "Mo", "Mo", "Mo", "Mo", "C", "C", "C", "C", "Mo", "Mo", "Mo", "Mo", "Mo", "Mo", "Mo", "Mo", "C", "C", "C", "C", "Mo", "Mo", "Mo", "Mo", "Mo", "Mo", "Mo", "Mo", "C", "C", "C", "C", "Mo", "Mo", "Mo", "Mo", "Ni", "Ni", "Ni", "Ni", "Ni", "Ni", "Ni", "Ni", "Ni", "Ni", "Ni", "Ni", "Ni", "Ni", "Ni", "Ni", "Ni", "Ni", "Ni", "Ni", "Ni", "Ni", "Ni", "Ni", "Ni", "Ni", "Ni", "Ni", "Ni", "Ni", "Ni", "Ni", "Ni", "Ni", "Ni", "Ni", "Ni", "Ni", "Ni", "Ni", "Ni", "Ni", "Ni", "Ni", "Ni", "Ni", "Ni", "Ni", "Ni", "Ni", "Ni", "Ni", "Ni", "Ni", "Ni", "Ni", "Ni", "Ni", "Ni", "Ni"], "positions_angstrom": [[-6.094, -2.262, 5.5], [-6.094, -8.302, 5.5], [-6.236, -5.281, 5.655], [-6.236, -11.321, 5.655], [-1.283, -5.338, 5.688], [-1.283, -11.378, 5.688], [-4.729, -3.767, 5.515], [-4.729, -9.807, 5.515], [-3.352, -5.283, 6.053], [-3.352, -11.323, 6.053], [-3.399, -2.264, 6.266], [-3.399, -8.304, 6.266], [-1.224, -3.729, 7.119], [-1.224, -9.769, 7.119], [-1.192, -0.7, 7.238], [-1.192, -6.74, 7.238], [-4.725, -0.741, 5.513], [-4.725, -6.781, 5.513], [-6.771, -2.256, 7.381], [-6.771, -8.296, 7.381], [-5.303, -0.73, 7.677], [-5.303, -6.77, 7.677], [-5.309, -3.798, 7.677], [-5.309, -9.838, 7.677], [-3.107, -2.226, 8.815], [-3.107, -8.266, 8.815], [-3.076, -5.324, 8.804], [-3.076, -11.364, 8.804], [-5.149, -5.301, 9.147], [-5.149, -11.341, 9.147], [-1.639, -3.759, 9.147], [-1.639, -9.799, 9.147], [-0.207, -5.304, 9.407], [-0.207, -11.344, 9.407], [-0.174, -2.284, 9.443], [-0.174, -8.324, 9.443], [-4.977, -3.766, 10.613], [-5.003, -9.796, 10.602], [-4.969, -0.73, 10.625], [-4.973, -6.748, 10.661], [-0.055, -0.754, 10.862], [-0.054, -6.805, 10.895], [-3.563, -2.267, 10.96], [-3.571, -8.296, 10.913], [-2.138, -0.751, 11.167], [-2.122, -6.792, 11.196], [-2.123, -3.78, 11.18], [-2.124, -9.79, 11.167], [-6.953, -2.299, 12.265], [-6.934, -8.294, 12.419], [-6.928, -5.31, 12.369], [-6.914, -11.35, 12.327], [-1.981, -5.299, 12.688], [-1.966, -11.31, 12.615], [-5.448, -3.762, 12.632], [-5.481, -9.796, 12.653], [-4.061, -5.322, 12.98], [-4.043, -11.333, 12.873], [-3.961, -2.265, 13.05], [-3.974, -8.341, 12.98], [-1.812, -3.722, 14.057], [-1.779, -9.741, 14.005], [-1.866, -0.745, 14.041], [-1.841, -6.914, 14.036], [-3.902, -0.517, 14.55], [-3.896, -6.901, 14.573], [-0.451, -2.229, 14.356], [-0.35, -8.309, 14.697], [-5.979, -0.762, 14.457], [-5.961, -6.717, 14.478], [-6.06, -3.705, 14.581], [-6.09, -10.022, 14.615], [-3.271, -8.398, 15.738], [-3.146, -5.899, 16.02], [-3.367, -3.562, 15.883], [-3.23, -1.246, 16.152], [-3.344, -10.923, 15.59], [-0.894, -9.409, 16.353], [-0.761, -7.071, 16.337], [-0.906, -4.712, 16.237], [-0.876, -2.2, 16.231], [-0.844, -11.773, 16.141], [-5.266, -9.512, 16.666], [-5.269, -7.155, 16.649], [-5.391, -4.797, 16.527], [-5.385, -2.294, 16.505], [-5.386, -11.91, 16.538], [-4.204, -10.767, 18.25], [-4.176, -8.32, 18.295], [-4.203, -5.878, 18.278], [-4.276, -3.484, 18.228], [-4.263, -1.074, 18.274], [-1.956, -10.667, 18.084], [-1.936, -8.243, 18.155], [-1.918, -5.838, 18.152], [-1.99, -3.411, 18.068], [-1.934, -0.981, 18.142], [0.366, -10.731, 18.185], [0.4, -8.311, 18.225], [0.396, -5.894, 18.209], [0.338, -3.486, 18.141], [0.367, -1.064, 18.156], [-3.091, -9.509, 19.991], [-3.091, -7.093, 19.991], [-3.091, -4.677, 19.991], [-3.091, -2.261, 19.991], [-3.091, -11.925, 19.991], [-0.751, -9.509, 19.991], [-0.751, -7.093, 19.991], [-0.751, -4.677, 19.991], [-0.751, -2.261, 19.991], [-0.751, -11.925, 19.991], [-5.431, -9.509, 19.991], [-5.431, -7.093, 19.991], [-5.431, -4.677, 19.991], [-5.431, -2.261, 19.991], [-5.431, -11.925, 19.991], [-4.261, -10.717, 21.724], [-4.261, -8.301, 21.724], [-4.261, -5.885, 21.724], [-4.261, -3.469, 21.724], [-4.261, -1.053, 21.724], [-1.921, -10.717, 21.724], [-1.921, -8.301, 21.724], [-1.921, -5.885, 21.724], [-1.921, -3.469, 21.724], [-1.921, -1.053, 21.724], [0.419, -10.717, 21.724], [0.419, -8.301, 21.724], [0.419, -5.885, 21.724], [0.419, -3.469, 21.724], [0.419, -1.053, 21.724]]}, "structure_relaxed_by_DFT": {"cell_angstrom": [[-7.02, 0.0, 0.0], [0.0, -12.08, 0.0], [0.0, 0.0, 27.224]], "elements": ["Mo", "Mo", "Mo", "Mo", "C", "C", "C", "C", "Mo", "Mo", "Mo", "Mo", "Mo", "Mo", "Mo", "Mo", "C", "C", "C", "C", "Mo", "Mo", "Mo", "Mo", "Mo", "Mo", "Mo", "Mo", "C", "C", "C", "C", "Mo", "Mo", "Mo", "Mo", "Mo", "Mo", "Mo", "Mo", "C", "C", "C", "C", "Mo", "Mo", "Mo", "Mo", "Mo", "Mo", "Mo", "Mo", "C", "C", "C", "C", "Mo", "Mo", "Mo", "Mo", "Mo", "Mo", "Mo", "Mo", "C", "C", "C", "C", "Mo", "Mo", "Mo", "Mo", "Ni", "Ni", "Ni", "Ni", "Ni", "Ni", "Ni", "Ni", "Ni", "Ni", "Ni", "Ni", "Ni", "Ni", "Ni", "Ni", "Ni", "Ni", "Ni", "Ni", "Ni", "Ni", "Ni", "Ni", "Ni", "Ni", "Ni", "Ni", "Ni", "Ni", "Ni", "Ni", "Ni", "Ni", "Ni", "Ni", "Ni", "Ni", "Ni", "Ni", "Ni", "Ni", "Ni", "Ni", "Ni", "Ni", "Ni", "Ni", "Ni", "Ni", "Ni", "Ni", "Ni", "Ni", "Ni", "Ni", "Ni", "Ni", "Ni", "Ni"], "positions_angstrom": [[-6.094, -2.262, 5.5], [-6.094, -8.302, 5.5], [-6.236, -5.281, 5.655], [-6.236, -11.321, 5.655], [-1.283, -5.338, 5.688], [-1.283, -11.378, 5.688], [-4.729, -3.767, 5.515], [-4.729, -9.807, 5.515], [-3.352, -5.283, 6.053], [-3.352, -11.323, 6.053], [-3.399, -2.264, 6.266], [-3.399, -8.304, 6.266], [-1.224, -3.729, 7.119], [-1.224, -9.769, 7.119], [-1.192, -0.7, 7.238], [-1.192, -6.74, 7.238], [-4.725, -0.741, 5.513], [-4.725, -6.781, 5.513], [-6.771, -2.256, 7.381], [-6.771, -8.296, 7.381], [-5.303, -0.73, 7.677], [-5.303, -6.77, 7.677], [-5.309, -3.798, 7.677], [-5.309, -9.838, 7.677], [-3.107, -2.226, 8.815], [-3.107, -8.266, 8.815], [-3.076, -5.324, 8.804], [-3.076, -11.364, 8.804], [-5.149, -5.301, 9.147], [-5.149, -11.341, 9.147], [-1.639, -3.759, 9.147], [-1.639, -9.799, 9.147], [-0.207, -5.304, 9.407], [-0.207, -11.344, 9.407], [-0.174, -2.284, 9.443], [-0.174, -8.324, 9.443], [-4.979, -3.744, 10.591], [-5.023, -9.768, 10.588], [-4.973, -0.723, 10.626], [-4.983, -6.748, 10.661], [-0.051, -0.749, 10.863], [-0.06, -6.797, 10.886], [-3.557, -2.261, 10.965], [-3.574, -8.298, 10.936], [-2.137, -0.733, 11.133], [-2.136, -6.777, 11.162], [-2.116, -3.781, 11.174], [-2.125, -9.8, 11.164], [-6.971, -2.3, 12.26], [-6.956, -8.311, 12.366], [-6.932, -5.311, 12.359], [-6.926, -11.355, 12.328], [-1.991, -5.3, 12.661], [-1.967, -11.329, 12.617], [-5.479, -3.767, 12.588], [-5.506, -9.806, 12.62], [-4.071, -5.316, 12.958], [-4.041, -11.338, 12.856], [-3.975, -2.302, 13.045], [-4.01, -8.373, 13.007], [-1.805, -3.709, 14.027], [-1.817, -9.723, 13.982], [-1.839, -0.768, 14.037], [-1.851, -6.888, 14.027], [-3.866, -0.556, 14.489], [-3.899, -6.886, 14.547], [-0.39, -2.239, 14.376], [-0.377, -8.287, 14.67], [-5.935, -0.753, 14.435], [-5.961, -6.722, 14.446], [-6.007, -3.713, 14.566], [-6.123, -9.957, 14.589], [-3.277, -8.354, 15.781], [-3.198, -5.832, 15.982], [-3.485, -3.515, 15.776], [-3.241, -1.229, 16.142], [-3.362, -10.904, 15.598], [-0.965, -9.432, 16.349], [-0.819, -7.095, 16.333], [-0.921, -4.735, 16.226], [-0.871, -2.202, 16.229], [-0.849, -11.784, 16.159], [-5.268, -9.498, 16.653], [-5.316, -7.134, 16.658], [-5.428, -4.778, 16.565], [-5.425, -2.264, 16.547], [-5.412, -11.896, 16.555], [-4.241, -10.746, 18.254], [-4.207, -8.306, 18.294], [-4.242, -5.88, 18.279], [-4.299, -3.48, 18.228], [-4.286, -1.061, 18.28], [-1.985, -10.692, 18.086], [-1.956, -8.264, 18.17], [-1.957, -5.858, 18.144], [-2.026, -3.432, 18.03], [-1.959, -1.006, 18.155], [0.343, -10.711, 18.169], [0.382, -8.313, 18.215], [0.356, -5.901, 18.206], [0.303, -3.482, 18.142], [0.343, -1.049, 18.163], [-3.122, -9.507, 19.994], [-3.122, -7.091, 19.994], [-3.122, -4.675, 19.994], [-3.122, -2.259, 19.994], [-3.122, -11.923, 19.994], [-0.782, -9.507, 19.994], [-0.782, -7.091, 19.994], [-0.782, -4.675, 19.994], [-0.782, -2.259, 19.994], [-0.782, -11.923, 19.994], [-5.462, -9.507, 19.994], [-5.462, -7.091, 19.994], [-5.462, -4.675, 19.994], [-5.462, -2.259, 19.994], [-5.462, -11.923, 19.994], [-4.292, -10.715, 21.727], [-4.292, -8.299, 21.727], [-4.292, -5.883, 21.727], [-4.292, -3.467, 21.727], [-4.292, -1.051, 21.727], [-1.952, -10.715, 21.727], [-1.952, -8.299, 21.727], [-1.952, -5.883, 21.727], [-1.952, -3.467, 21.727], [-1.952, -1.051, 21.727], [0.388, -10.715, 21.727], [0.388, -8.299, 21.727], [0.388, -5.883, 21.727], [0.388, -3.467, 21.727], [0.388, -1.051, 21.727]]}, "notes_on_the_results": {"warnings": ["The first layer's atoms have moved sideways against one another by 0.5 Å in rms, so that layer has turned or rearranged under the rest of the film, and the results are for that structure.", "The film wasn't laid on the reconstruction whose surface energy is given, but on a costlier one. On the lower one its height, its structure and any barrier could differ a good deal.", "To fit the cell, the film's area is reduced by over 5%. The metal's surface energy is that strained film's. The comparison with measurements used unstrained ones, so it doesn't test this one.", "By PET-MAD's energies of known phases, these two would react, by 0.09 eV an atom. This is their contact before any new phase has grown."], "why_null": "Values of work_of_adhesion_J_per_m2, work_to_part_J_per_m2, work_to_part_before_sides_relax_J_per_m2, work_to_part_by_PET_MAD_J_per_m2, given_back_as_sides_relax_J_per_m2 and contact_angle_degrees that aren't known to be sound are left out."}, "run_times": ["search of a film's placings with PET-MAD (132 atoms): 121 s on 16 vCPUs (AMD EPYC).", "r²SCAN+rVV10 relaxation of a slab (132 atoms): 667 s on 60 vCPUs (Intel Xeon).", "r²SCAN+rVV10 relaxation of a slab, 4 runs (60 to 72 atoms): 103 to 1,852 s each on 16 vCPUs (Intel Xeon).", "r²SCAN+rVV10 relaxation of a metal's crystal and slab, 2 runs (8 atoms): 32 to 39 s each on 16 vCPUs (AMD EPYC)."]}